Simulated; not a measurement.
{"formula": "AgInS2", "space_group": "P3m1", "property": "relaxed structure and formation energy", "method": {"name": "r²SCAN+rVV10", "program": "dft"}, "notes": ["A learned potential took the relaxation's first steps, and DFT finished it. No distortion of lower symmetry was looked for, except any that an order of spins or orbitals brings, so the crystal may be unstable against one.", "The hull is built from a list of measured and predicted phases of these elements, in the same method. Most of those were relaxed by a learned potential and then loosely by DFT, which in a few left the potential's cell as it was.", "In our tests the cohesive energies of 22 transition metals missed by 0.4 eV per atom on average, and a compound carries its elements' errors in proportion.", "A label such as S1 counts that element's sites, in the structure's order.", "The formation energy is relative to fcc Ag, fcc In and orthorhombic S₈.", "r²SCAN+rVV10 puts Cu's and Ag's filled d levels too high, so such a compound's gap is typically 0.6 to 1.1 eV too narrow, and can close."], "caution": "Some of these results are doubtful; see the notes after them.", "structure": {"cell": {"a": 4.083, "c": 6.771}, "sites": [["Ag", "1a", 0, 0, 0], ["In", "1b", "1/3", "2/3", 0.4651], ["S", "1a", 0, 0, 0.6197], ["S", "1b", "1/3", "2/3", 0.1148]], "relaxed_in": "r²SCAN+rVV10", "before_relaxation": {"source": "a calculated one from the Materials Project", "space_group": "P3m1", "cell": {"a": 4.144, "c": 6.874}, "sites": [["Ag", "1a", 0, 0, 0], ["In", "1b", "1/3", "2/3", 0.4628], ["S", "1a", 0, 0, 0.6158], ["S", "1b", "1/3", "2/3", 0.1127]]}}, "values": {"formation_energy_eV_per_atom": -0.442, "energy_above_hull_meV_per_atom": 112, "cohesive_energy_eV_per_atom": 3.43, "band_gap_eV": 0.0, "states_at_fermi_level_per_eV_per_atom": 0.14, "unenhanced_sommerfeld_coefficient_mJ_per_K2_per_mol_of_atoms": 0.32, "density_g_per_cm3": 4.87, "volume_Å3_per_atom": 24.44, "magnetic_order": "none", "dimensions_of_bonding": 3, "is_polar": true, "nearest_neighbours_Å": {"In–S": 2.37, "Ag–S": 2.48}, "neighbours": {"Ag": "4 S (3 at 2.48 and 1 at 2.58 Å) [AgS₄ tetrahedron]", "In": "4 S (1 at 2.37 and 3 at 2.58 Å) [InS₄ tetrahedron, angles 105 to 114°]", "S1": "1 Ag at 2.58 Å and 3 In at 2.58 Å", "S2": "1 In at 2.37 Å and 3 Ag at 2.48 Å"}, "shortest_distances_of_other_pairs_Å": {"Ag–In": 3.93}, "lowest_mixture_of_other_formulas": [{"formula": "AgIn5S8", "space_group": "F-43m", "share_of_atoms": 0.7, "formation_energy_eV_per_atom": -0.731, "structure_is_from": "the Materials Project"}, {"formula": "Ag2S", "space_group": "P2_1/c", "share_of_atoms": 0.3, "formation_energy_eV_per_atom": -0.107, "structure_is_from": "the Materials Project"}], "energy_above_that_mixture_meV_per_atom": 102}, "measured": ["Measured on AgInS2 (chalcopyrite, I-42d): band gap 1.91 eV (300 K, direct, unpolarised light, photoconductivity).", "Measured on AgInS2 (phase not stated): band gap 1.95 eV.", "Measured on AgInS2 (chalcopyrite, I-42d): band gap 1.9 eV (direct, at unspecified low temperature, electroreflectance).", "Measured on AgInS2 (chalcopyrite, I-42d): density 5 g/cm³ (X-ray).", "Measured on AgInS2 (chalcopyrite, I-42d): density 4.97 g/cm³.", "Measured on AgInS2 (chalcopyrite, I-42d): density 5 g/cm³ (low-temperature form).", "Measured on InAgS2 (R-3m): volume 19.76 Å³/atom (diffraction)."], "notes_on_the_results": {"notes": ["The states at the Fermi level are averaged over about 0.1 eV. Its bands overlap so little that this average may be what gives it most of them, so they and the Sommerfeld coefficient are only rough.", "Through its 4 S, Ag shares corners with 6 Ag (Ag–S–Ag 111°) and 6 In. Through its 4 S, In shares corners with 6 Ag and 6 In (In–S–In 105°).", "The crystal lies 112 meV per atom above another structure of this formula, a measured one (COD 1509402) in space group I-42d. That structure has a formation energy of −0.554 eV per atom and 24.2 Å³ per atom, and is listed with 8 atoms in its primitive cell. On its own mesh of k-points, that structure's gap is 0.8 eV in r²SCAN+rVV10 (a full calculation, which looks between those k-points, may find it up to 1 eV narrower, or closed).", "No lower state came from starting with parallel spins.", "It has no gap, as the valence and conduction bands overlap, by at least 0.08 eV."], "on_the_method": {"known_error": "On compounds with a large volume per atom in our tests, it missed measured formation enthalpies by 0.06 eV per atom and volumes by 1.7% on average. Its competing phases and elements may have used any of our builds. Put on one zero, their energies agreed within 0.13 meV per atom in nine of ten, but about one magnetic run in fifty ended in another state."}}, "run_times": {"relaxation_and_ground_state": ["The learned potential PET-MAD, first guess at the structure, which DFT may not use (4 atoms): 16 s on 4 vCPUs (AMD EPYC).", "r²SCAN+rVV10 single point, 4 runs (4 atoms): from 8 s (450 k-points, light settings) to 11 s (450 k-points, spin-polarised, light settings) on 4 vCPUs (AMD EPYC), summing to 40 s.", "r²SCAN+rVV10 relaxation (4 atoms, 450 k-points, 6 steps): 16 s on 4 vCPUs (AMD EPYC).", "r²SCAN+rVV10 relaxation (4 atoms, 2,560 k-points, 5 steps): 18 s on 16 vCPUs (AMD EPYC).", "r²SCAN+rVV10 single point with band energies, 3 runs (4 atoms, 576 k-points): from 11 s (bands at 34 k-points) to 13 s (bands at 274 k-points) on 4 vCPUs (AMD EPYC), summing to 35 s.", "r²SCAN+rVV10 single point with band energies (4 atoms, 576 k-points, bands at 916 k-points): 10 s on 16 vCPUs (AMD EPYC).", "Together these used 15 vCPU-minutes."]}}